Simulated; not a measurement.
{"formula": "La3In5O12", "space_group": "Ia-3d", "property": "relaxed structure and formation energy", "method": {"name": "r²SCAN", "program": "dft", "known_error": "On oxides and halides in our tests, it missed measured formation enthalpies by 0.07 eV per atom and volumes by 1% on average. Its competing phases and elements may have used any of our builds. Put on one zero, their energies agreed within 0.13 meV per atom in nine of ten, but about one magnetic run in fifty ended in another state."}, "notes": ["A learned potential took the relaxation's first steps, and DFT finished it. No distortion of lower symmetry was looked for, except any that an order of spins or orbitals brings, so the crystal may be unstable against one.", "The hull is built from a list of measured and predicted phases of these elements, in the same method. Most of those were relaxed by a learned potential and then loosely by DFT, which in a few left the potential's cell as it was.", "A label such as In1 counts that element's sites, in the structure's order.", "The formation energy is relative to double hcp La, tetragonal In and O₂ molecules.", "Our list of phases has no other structure of this formula, so none was compared.", "The gap in r²SCAN is typically 20 to 30% too narrow, by our tests."], "structure": {"cell": {"a": 13.368}, "sites": [["La", "24c", 0.125, 0, 0.25], ["In", "16a", 0, 0, 0], ["In", "24d", 0.375, 0, 0.25], ["O", "96h", 0.0242, 0.0587, 0.6503]], "relaxed_in": "r²SCAN", "before_relaxation": {"source": "a calculated one from the Alexandria database", "space_group": "Ia-3d", "cell": {"a": 13.487}, "sites": [["La", "24c", 0.125, 0, 0.25], ["In", "16a", 0, 0, 0], ["In", "24d", 0.375, 0, 0.25], ["O", "96h", 0.0231, 0.0591, 0.651]]}}, "values": {"formation_energy_eV_per_atom": -2.515, "energy_above_hull_meV_per_atom": 46, "cohesive_energy_eV_per_atom": 5.41, "band_gap_eV": 2.73, "gap_is_direct": true, "least_direct_gap_eV": 2.73, "density_g_per_cm3": 6.58, "volume_Å3_per_atom": 14.93, "magnetic_order": "none", "dimensions_of_bonding": 3, "is_polar": false, "nearest_neighbours_Å": {"In–O": 2.05, "La–O": 2.52}, "neighbours": {"La": "8 O (4 at 2.52 and 4 at 2.60 Å)", "In1": "6 O at 2.18 Å [InO₆ octahedron, angles 82 to 98°]", "In2": "4 O at 2.05 Å [InO₄ tetrahedron, angles 98 to 116°]", "O": "2 In at 2.05 and 2.18 Å (124° apart) and 2 La at 2.52 and 2.60 Å"}, "shortest_distances_of_other_pairs_Å": {"La–In": 3.34, "In–In": 3.74}, "lowest_mixture_of_other_formulas": [{"formula": "LaInO3", "space_group": "Pnma", "share_of_atoms": 0.75, "formation_energy_eV_per_atom": -2.798, "structure_is_from": "the Materials Project"}, {"formula": "In2O3", "space_group": "Ia-3", "share_of_atoms": 0.25, "formation_energy_eV_per_atom": -1.851, "structure_is_from": "the Materials Project"}], "energy_above_that_mixture_meV_per_atom": 46}, "notes_on_the_results": {"notes": ["Through its 8 O, La shares edges with 4 La and 6 In, and corners with 4 In. Through its 6 O, In1 shares edges with 6 La, and corners with 6 In (In–O–In 124°). Through its 4 O, In2 shares edges with 2 La, and corners with 4 La and 4 In (In–O–In 124°).", "No moments survive from a start with parallel spins.", "The band gap is direct, at Γ."]}, "run_times": {"relaxation_and_ground_state": ["The learned potential PET-MAD, first guess at the structure, which DFT may not use (80 atoms): 15 s on 4 vCPUs (AMD EPYC).", "r²SCAN single point, 2 runs (80 atoms): 33 s (2×2×2 k-mesh, spin-polarised) and 50 s (32 k-points) on 4 vCPUs.", "r²SCAN relaxation (80 atoms, 2×2×2 k-mesh, 4 steps): 18 s on 16 vCPUs (Intel Xeon).", "r²SCAN single point with band energies (80 atoms, 2×2×2 k-mesh, bands at 8 k-points): 28 s on 16 vCPUs (AMD EPYC).", "r²SCAN single point with band energies (80 atoms, 2×2×2 k-mesh, bands at 2 k-points): 23 s on 4 vCPUs (Intel Xeon 6975P-C).", "Together these used 20 vCPU-minutes."]}}